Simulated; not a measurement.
{"formula": "CaLa2PtAl3Ge2", "space_group": "Amm2", "property": "relaxed structure and formation energy", "method": {"name": "r²SCAN", "program": "dft", "known_error": "On alloys and other crystals with few anions or none in our tests, it missed measured formation enthalpies by 0.05 eV per atom and volumes by 1.5% on average. Its competing phases and elements may have used any of our builds. Put on one zero, their energies agreed within 0.13 meV per atom in nine of ten, but about one magnetic run in fifty ended in another state."}, "notes": ["A learned potential took the relaxation's first steps, and DFT finished it. No distortion of lower symmetry was looked for, except any that an order of spins or orbitals brings, so the crystal may be unstable against one.", "The values with spin–orbit coupling rest on a further run, with no atom moved. All the others leave it out.", "The hull is built from a list of measured and predicted phases of these elements, in the same method. Most of those were relaxed by a learned potential and then loosely by DFT, which in a few left the potential's cell as it was.", "In our tests the cohesive energies of 22 transition metals missed by 0.4 eV per atom on average, and a compound carries its elements' errors in proportion.", "The states at the Fermi level are averaged over about 0.1 eV.", "A label such as Al1 counts that element's sites, in the structure's order.", "Our list of phases has no other structure of this formula, so none was compared."], "values": {"formation_energy_eV_per_atom": -0.87, "energy_above_hull_meV_per_atom": 55, "cohesive_energy_eV_per_atom": 4.67, "band_gap_eV": 0.0, "states_at_fermi_level_per_eV_per_atom": 0.45, "unenhanced_sommerfeld_coefficient_mJ_per_K2_per_mol_of_atoms": 1.07, "density_g_per_cm3": 6.21, "volume_Å3_per_atom": 21.96, "magnetic_order": "none", "formation_energy_with_spin_orbit_eV_per_atom": -0.869, "band_gap_with_spin_orbit_eV": 0.0, "states_at_fermi_level_with_spin_orbit_per_eV_per_atom": 0.45, "dimensions_of_bonding": 3, "is_polar": true, "nearest_neighbours_Å": {"Pt–Al": 2.69, "Al–Ge": 2.85, "Ca–Pt": 2.96, "La–Pt": 3.04}, "neighbours": {"Ca": "1 Pt at 2.96 Å, 4 Ge at 3.04 Å, 6 Al (4 at 3.39 and 2 at 3.42 Å) and 4 La (2 at 3.73 and 2 at 3.79 Å)", "La": "1 Pt at 3.04 Å, 4 Ge (2 at 3.09 and 2 at 3.10 Å), 6 Al (2 at 3.39, 2 at 3.40 and 2 at 3.41 Å), 2 Ca at 3.73 and 3.79 Å and 2 La at 3.78 Å", "Pt": "6 Al (4 at 2.69 and 2 at 2.75 Å), 1 Ca at 2.96 Å and 2 La at 3.04 Å", "Al1": "2 Pt at 2.75 Å, 2 Al at 2.80 Å, 2 Ge at 2.85 Å, 4 La at 3.40 Å and 2 Ca at 3.42 Å", "Al2": "2 Pt at 2.69 Å, 2 Al at 2.77 and 2.80 Å, 2 Ge at 2.91 and 2.93 Å, 2 Ca at 3.39 Å and 4 La (2 at 3.39 and 2 at 3.41 Å)", "Ge": "3 Al (1 at 2.85, 1 at 2.91 and 1 at 2.93 Å), 2 Ca at 3.04 Å and 4 La (2 at 3.09 and 2 at 3.10 Å)"}, "lowest_mixture_of_other_formulas": [{"formula": "La4Pt9Al24", "space_group": "P-1", "share_of_atoms": 0.381, "formation_energy_eV_per_atom": -0.968, "structure_is_by_analogy": true}, {"formula": "Ca3La2Ge4", "space_group": "P2_1/c", "share_of_atoms": 0.333, "formation_energy_eV_per_atom": -0.897, "structure_is_from": "Alexandria"}, {"formula": "La4Ge3", "space_group": "I-43d", "share_of_atoms": 0.101, "formation_energy_eV_per_atom": -0.974, "structure_is_by_analogy": true}, {"formula": "LaAlGe", "space_group": "I4_1md", "share_of_atoms": 0.093, "formation_energy_eV_per_atom": -0.803, "structure_is_from": "the Materials Project"}, {"formula": "LaPtAl3", "space_group": "I4mm", "share_of_atoms": 0.093, "formation_energy_eV_per_atom": -0.922, "structure_is_from": "Alexandria"}], "energy_above_that_mixture_meV_per_atom": 55}, "structure": {"cell": {"a": 4.361, "b": 12.469, "c": 7.27}, "sites": [["Ca", "2a", 0, 0, 0], ["La", "4d", 0, 0.2091, 0.3782], ["Pt", "2a", 0, 0, 0.593], ["Al", "2b", 0.5, 0, 0.3628], ["Al", "4e", 0.5, 0.111, 0.6977], ["Ge", "4e", 0.5, 0.1626, 0.0876]], "relaxed_in": "r²SCAN", "before_relaxation": {"source": "a calculated one from the Open Quantum Materials Database", "space_group": "Amm2", "cell": {"a": 4.367, "b": 12.463, "c": 7.292}, "sites": [["Ca", "2a", 0, 0, 0], ["La", "4d", 0, 0.2086, 0.3776], ["Pt", "2a", 0, 0, 0.5933], ["Al", "2b", 0.5, 0, 0.361], ["Al", "4e", 0.5, 0.1126, 0.698], ["Ge", "4e", 0.5, 0.1636, 0.0867]]}}, "notes_on_the_results": {"notes": ["The formation energy is relative to fcc Ca, double hcp La, fcc Pt, fcc Al and diamond Ge.", "No lower state came from starting with parallel spins."]}, "run_times": {"relaxation_and_ground_state": ["The learned potential PET-MAD, first guess at the structure, which DFT may not use (9 atoms): 13 s on 4 vCPUs (AMD EPYC).", "r²SCAN single point, 5 runs (9 atoms): from 13 s (168 k-points, light settings) to 30 s (168 k-points, spin-polarised, light settings) on 4 vCPUs (AMD EPYC), summing to 1.9 min.", "r²SCAN relaxation (9 atoms, 180 k-points, 5 steps): 13 s on 16 vCPUs (AMD EPYC).", "r²SCAN single point with band energies (9 atoms, 224 k-points, bands at 196 k-points): 14 s on 16 vCPUs (AMD EPYC).", "r²SCAN single point with density of states (9 atoms, 96 k-points, 768-point k-mesh for the density of states): 11 s on 16 vCPUs (AMD EPYC).", "r²SCAN+SOC single point with density of states (9 atoms, 96 k-points, 768-point k-mesh for the density of states): 36 s on 16 vCPUs (AMD EPYC).", "Together these used 28 vCPU-minutes."]}}